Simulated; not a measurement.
{"material": "amorphous SiO₂/largely crystalline HfO₂ with an oxide layer of 75% Eu and 25% Pr", "family": "dipole layers between amorphous silica and largely crystalline hafnia", "design": {"dopant": "Eu", "codopant": "Pr", "share": 25}, "added_cations_1e14_per_cm2": {"Eu": 5.44, "Pr": 1.81}, "method": "Learned potentials made this structure. NEP89 quenched the two films, and PET-MAD relaxed them, and then, with every mass set to 25 u, melted the middle of the stack at 5000 K, held it at 3200 K for 4.5 ps, cooled it to 1400 K in 9 ps and then to 100 K, and relaxed it. r²SCAN in VASP at 420 eV (PAW, Γ point, dipole correction) then relaxed it for up to 12 steps, towards 0.12 eV/Å. Atoms tagged 0 stayed where the potentials put them, and those tagged 2 moved as one body. A threshold shift is the vacuum step of a blank, which is the same stack with a layer of HfO₂, less this stack's. The learned potential is poor for open 4f shells, so it melted Y in place of Eu, and only the DFT relaxation tells the two apart. There Eu is trivalent, with its 4f electrons held in the core, so their levels are left out of the gap. The learned potential is poor for open 4f shells, so it melted La in place of Pr, and only the DFT relaxation tells the two apart. There Pr is trivalent, with its 4f electrons held in the core, so their levels are left out of the gap. Our DFT code has no PAW file of Eu, Gd or Yb with 4f in the core, so VASP calculated these cells. The undoped ones are our DFT code's.", "check_against_measurements": "This method missed its check: for six elements, differences between mean shifts were 0.32 V off, where 0.25 was allowed and predicting no change gives 0.44. That supports a large change's direction, and not its size. The other quantities are unchecked. No measured shift was compared for Eu. No measured shift was compared for Pr.", "limits": "There is no silicon channel, gate metal or fixed charge, and the layer was put at the interface by hand. The potentials have no explicit long-range electrostatics. PET-MAD's energies favour large dipoles more than r²SCAN's do, so it probably exaggerates differences between layers. The slab's free faces can set its gap. The melt's height is fixed by an assumed volume for each oxide, which the added thickness mostly repeats.", "note": "This is one small glass. Its step scatters from glass to glass by 0.6 to 1.2 V, depending on the layer, so only the mean of many is a prediction. A state's shares are of its weight inside VASP's PAW spheres, and another division would give other shares.", "caution": "Some of these results are doubtful; see the notes after them.", "zero_of_the_shifts": "The blank only adds HfO₂ to HfO₂, which should shift nothing, yet its vacuum step lies 0.26 ± 0.05 V from that of the stack with no layer, for an unknown cause. So the zero of these shifts is unsure by about that much, and those from the blank were mostly more negative than the measured ones.", "threshold_shift_of_all_cells_V": {"mean": -0.383, "standard_error": 0.066, "cells": 128, "mean_from_the_stack_with_no_layer": -0.118}, "r2SCAN": {"vacuum_step_hafnia_less_silica_eV": -1.73, "slab_gap_eV": 4.201, "highest_filled_state_shares": {"O": 0.85, "Si": 0.0, "Hf": 0.05, "Eu": 0.1, "Pr": 0.0}, "lowest_empty_state_shares": {"O": 0.14, "Si": 0.0, "Hf": 0.86, "Eu": 0.0, "Pr": 0.0}, "threshold_shift_V": 0.675, "largest_force_left_eV_per_angstrom": 0.45, "dopants": {"Eu": {"effective_coordination_number": 5.42, "oxygen_bond_angstrom": 2.29, "share_of_its_oxygens_on_Si": 0.26, "share_of_its_oxygens_on_Hf": 0.7}, "Pr": {"effective_coordination_number": 5.3, "oxygen_bond_angstrom": 2.393, "share_of_its_oxygens_on_Si": 0.5, "share_of_its_oxygens_on_Hf": 0.42}}, "Si_O_Si_bridges": 44, "oxygens_on_one_Si": 8, "O_O_bonds": 0}, "structure_from_the_learned_potentials": {"cell_angstrom": [10.5, 10.5, 29.0], "elements": "O Si O O O Si Si Si Si O O Si O O Si O O Si O O O Si O O O O O Si Si Si O O O O O Si O Si O Si O O O Si Si O O O Si Si O O Si O Si O O O O O O Si O O Si O O O O O O Si Hf O O Hf O Hf O Hf O O Hf O Hf O O O O O Hf Hf Hf O O Hf O O O Hf O Hf O Hf O O O O Hf Hf Hf Hf O Hf O O O Hf O O O O O Hf O Hf O O O O Hf O O O O Hf O O O O O Hf O O O O O O O O Eu O Eu Pr O Pr O Eu Eu Eu O O Eu O", "tags": "00010110100001111010110111100011010001011100000110011110100001100101011122221121112222111111222122112222111122111222211221212211111221112122221111111111111111111111", "positions_angstrom": [[9.705, 2.914, 5.127], [5.353, 4.503, 6.538], [2.316, 9.972, 5.652], [6.232, 3.636, 10.397], [0.91, 6.389, 7.468], [9.119, 5.991, 11.778], [6.697, 9.726, 10.752], [0.956, 6.766, 5.869], [1.502, 7.075, 11.488], [6.154, 0.969, 7.734], [7.594, 1.298, 5.565], [10.492, 2.656, 8.278], [0.578, 3.699, 7.182], [7.582, 8.612, 9.969], [5.006, 2.663, 10.864], [1.526, 7.278, 9.869], [2.019, 10.346, 10.463], [9.18, 1.547, 5.904], [5.4, 9.973, 9.822], [6.654, 5.392, 6.159], [1.198, 3.58, 11.567], [2.426, 9.941, 12.051], [1.204, 1.643, 8.656], [1.635, 0.256, 13.347], [8.882, 6.355, 10.212], [5.521, 1.884, 12.128], [3.615, 1.775, 14.599], [7.882, 5.614, 7.164], [3.874, 9.891, 6.189], [2.011, 6.292, 8.654], [0.098, 6.58, 12.11], [6.31, 6.262, 9.764], [5.508, 2.968, 6.021], [2.526, 5.844, 11.816], [10.183, 0.298, 5.554], [0.75, 9.684, 6.117], [4.953, 0.424, 5.486], [7.67, 7.122, 9.448], [9.308, 1.839, 7.502], [2.45, 4.454, 10.968], [10.045, 10.436, 9.904], [3.772, 3.645, 11.242], [0.666, 5.363, 5.045], [6.073, 1.426, 6.168], [3.725, 6.947, 6.351], [9.153, 5.271, 6.32], [5.13, 4.514, 8.159], [2.193, 4.842, 9.393], [2.224, 0.996, 14.752], [10.303, 4.247, 5.861], [4.221, 5.457, 5.894], [9.909, 3.29, 9.635], [0.984, 0.084, 9.168], [9.778, 1.778, 11.836], [6.31, 4.717, 9.245], [3.804, 10.355, 7.753], [9.419, 3.985, 16.491], [2.442, 7.147, 5.415], [4.506, 8.368, 6.114], [0.769, 9.697, 7.751], [0.193, 8.203, 5.652], [9.173, 0.353, 11.184], [6.563, 9.309, 12.303], [7.91, 7.113, 7.815], [4.909, 0.551, 8.702], [1.883, 8.423, 12.235], [7.689, 4.542, 8.385], [4.445, 1.837, 9.559], [3.37, 6.848, 7.947], [3.919, 10.084, 12.505], [8.042, 6.574, 12.774], [10.144, 3.254, 11.222], [0.864, 6.61, 23.516], [0.856, 2.607, 21.948], [0.864, 5.133, 22.132], [4.362, 1.356, 23.528], [9.541, 1.255, 20.207], [2.54, 10.263, 18.117], [2.614, 5.459, 23.948], [0.747, 2.587, 19.869], [3.793, 1.279, 18.421], [6.15, 1.321, 19.768], [6.112, 4.019, 22.422], [6.114, 0.207, 23.955], [0.86, 1.352, 23.528], [7.86, 10.386, 22.134], [6.098, 3.79, 20.306], [0.932, 3.976, 18.434], [2.601, 6.54, 19.78], [0.742, 6.439, 17.808], [7.862, 7.653, 19.738], [4.474, 2.563, 19.879], [7.863, 6.608, 23.519], [4.359, 7.856, 21.941], [0.862, 10.388, 22.127], [9.542, 5.03, 18.374], [2.611, 2.649, 23.902], [7.857, 2.609, 21.942], [2.597, 3.34, 20.361], [0.456, 7.896, 16.13], [6.115, 7.899, 23.896], [7.862, 1.357, 23.526], [4.363, 10.384, 22.139], [2.612, 4.017, 22.426], [9.591, 3.818, 20.224], [4.311, 9.085, 17.936], [0.681, 9.008, 18.06], [2.292, 7.731, 15.583], [6.112, 9.27, 22.424], [9.611, 9.273, 22.412], [7.701, 2.668, 16.437], [2.564, 5.213, 18.098], [8.165, 1.762, 14.763], [4.363, 6.603, 23.523], [2.606, 7.902, 23.893], [9.605, 2.653, 23.904], [7.858, 7.858, 21.934], [0.861, 7.64, 19.727], [2.596, 9.16, 20.046], [9.613, 5.464, 23.946], [4.362, 5.132, 22.133], [2.649, 4.536, 16.223], [9.613, 7.904, 23.883], [4.404, 7.78, 19.694], [4.359, 2.605, 21.943], [2.611, 9.27, 22.418], [4.324, 6.507, 17.801], [6.099, 8.704, 15.094], [7.849, 3.726, 18.392], [6.017, 9.071, 20.195], [9.649, 10.373, 18.741], [9.614, 0.209, 23.944], [6.112, 5.457, 23.947], [9.715, 9.047, 20.291], [6.058, 6.622, 19.908], [7.853, 2.395, 19.869], [2.608, 0.207, 23.947], [0.961, 1.989, 15.024], [7.862, 5.136, 22.131], [0.864, 7.858, 21.93], [6.109, 2.65, 23.897], [9.61, 4.021, 22.427], [6.163, 4.0, 16.288], [10.116, 6.451, 15.199], [7.991, 6.353, 18.118], [9.248, 4.36, 11.977], [9.724, 9.285, 15.266], [9.698, 6.521, 19.937], [9.239, 9.88, 12.479], [0.998, 1.01, 18.619], [7.947, 8.36, 13.836], [8.271, 1.237, 17.966], [4.329, 2.839, 16.397], [5.587, 0.475, 13.798], [8.037, 9.126, 18.346], [0.597, 4.464, 15.04], [5.972, 1.35, 16.476], [6.214, 10.402, 18.141], [9.88, 0.668, 14.153], [6.13, 5.134, 18.32], [4.199, 3.914, 18.39], [2.408, 0.011, 16.079], [4.343, 7.866, 16.042], [7.656, 0.564, 10.696]]}, "structure_after_r2SCAN": {"cell_angstrom": [10.5, 10.5, 29.0], "elements": "O Si O O O Si Si Si Si O O Si O O Si O O Si O O O Si O O O O O Si Si Si O O O O O Si O Si O Si O O O Si Si O O O Si Si O O Si O Si O O O O O O Si O O Si O O O O O O Si Hf O O Hf O Hf O Hf O O Hf O Hf O O O O O Hf Hf Hf O O Hf O O O Hf O Hf O Hf O O O O Hf Hf Hf Hf O Hf O O O Hf O O O O O Hf O Hf O O O O Hf O O O O Hf O O O O O Hf O O O O O O O O Eu O Eu Pr O Pr O Eu Eu Eu O O Eu O", "tags": "00010110100001111010110111100011010001011100000110011110100001100101011122221121112222111111222122112222111122111222211221212211111221112122221111111111111111111111", "positions_angstrom": [[9.705, 2.914, 5.127], [5.353, 4.503, 6.538], [2.316, 9.972, 5.652], [6.157, 3.682, 10.407], [0.91, 6.389, 7.468], [9.007, 6.065, 11.716], [6.676, 9.8, 10.74], [0.956, 6.766, 5.869], [1.41, 7.102, 11.454], [6.154, 0.969, 7.734], [7.594, 1.298, 5.565], [10.492, 2.656, 8.278], [0.578, 3.699, 7.182], [7.524, 8.624, 9.998], [4.913, 2.674, 10.705], [1.469, 7.264, 9.847], [2.2, 10.296, 10.34], [9.18, 1.547, 5.904], [5.359, 9.997, 9.83], [6.654, 5.392, 6.159], [1.104, 3.716, 11.565], [2.35, 9.947, 11.982], [1.204, 1.643, 8.656], [1.453, 0.555, 12.867], [8.919, 6.408, 10.141], [5.443, 1.656, 11.746], [3.454, 2.107, 13.895], [7.882, 5.614, 7.164], [3.874, 9.891, 6.189], [2.011, 6.292, 8.654], [0.046, 6.506, 12.12], [6.324, 6.272, 9.766], [5.508, 2.968, 6.021], [2.488, 5.908, 11.828], [10.183, 0.298, 5.554], [0.75, 9.684, 6.117], [4.953, 0.424, 5.486], [7.658, 7.162, 9.431], [9.308, 1.839, 7.502], [2.416, 4.498, 10.974], [10.179, 10.386, 9.992], [3.708, 3.632, 11.251], [0.666, 5.363, 5.045], [6.073, 1.426, 6.168], [3.725, 6.947, 6.351], [9.153, 5.271, 6.32], [5.13, 4.514, 8.159], [2.207, 4.855, 9.397], [2.034, 1.433, 14.148], [10.303, 4.247, 5.861], [4.221, 5.457, 5.894], [9.908, 3.385, 9.583], [1.06, 0.067, 9.149], [9.693, 1.863, 11.716], [6.307, 4.734, 9.237], [3.804, 10.355, 7.753], [9.07, 4.423, 15.717], [2.442, 7.147, 5.415], [4.506, 8.368, 6.114], [0.769, 9.697, 7.751], [0.193, 8.203, 5.652], [9.187, 0.368, 11.15], [6.477, 9.464, 12.296], [7.91, 7.113, 7.815], [4.909, 0.551, 8.702], [1.621, 8.51, 12.122], [7.689, 4.542, 8.385], [4.362, 1.915, 9.373], [3.37, 6.848, 7.947], [3.697, 9.86, 12.816], [7.872, 6.712, 12.586], [10.068, 3.343, 11.169], [0.508, 7.11, 22.738], [0.499, 3.108, 21.17], [0.507, 5.633, 21.355], [4.006, 1.856, 22.751], [9.185, 1.712, 19.403], [2.197, 10.704, 17.498], [2.257, 5.96, 23.171], [0.382, 3.033, 19.088], [3.419, 1.64, 17.918], [5.839, 1.827, 18.97], [5.755, 4.519, 21.644], [5.758, 0.708, 23.177], [0.504, 1.853, 22.75], [7.504, 10.887, 21.356], [5.764, 4.289, 19.551], [0.521, 4.364, 17.614], [2.249, 6.984, 19.132], [0.419, 6.843, 17.232], [7.55, 8.128, 19.022], [4.175, 3.023, 19.121], [7.506, 7.109, 22.741], [4.002, 8.357, 21.163], [0.506, 10.888, 21.349], [9.197, 5.486, 17.664], [2.254, 3.15, 23.125], [7.501, 3.11, 21.165], [2.236, 4.01, 19.502], [0.132, 8.313, 15.744], [5.758, 8.399, 23.118], [7.505, 1.858, 22.749], [4.007, 10.884, 21.362], [2.256, 4.518, 21.649], [9.254, 4.284, 19.468], [3.854, 9.467, 17.22], [0.436, 9.425, 17.526], [1.825, 8.202, 14.919], [5.755, 9.771, 21.646], [9.255, 9.774, 21.635], [7.34, 3.222, 15.713], [2.236, 5.556, 17.606], [7.738, 2.079, 14.167], [4.006, 7.104, 22.746], [2.249, 8.402, 23.116], [9.248, 3.154, 23.127], [7.501, 8.359, 21.156], [0.508, 8.07, 19.092], [2.272, 9.614, 19.412], [9.257, 5.964, 23.169], [4.005, 5.633, 21.356], [2.294, 5.199, 15.589], [9.256, 8.405, 23.106], [4.04, 8.261, 18.979], [4.002, 3.106, 21.166], [2.254, 9.77, 21.641], [3.897, 6.928, 17.176], [5.912, 9.245, 15.116], [7.522, 4.195, 17.635], [5.609, 9.59, 19.461], [9.294, 10.807, 17.91], [9.257, 0.71, 23.166], [5.756, 5.958, 23.169], [9.358, 9.516, 19.547], [5.74, 7.16, 19.176], [7.52, 2.84, 19.097], [2.251, 0.708, 23.17], [0.862, 2.556, 14.384], [7.505, 5.637, 21.353], [0.508, 8.359, 21.152], [5.753, 3.15, 23.12], [9.254, 4.521, 21.65], [5.923, 4.671, 15.422], [9.569, 7.061, 14.754], [7.71, 6.847, 17.376], [9.145, 4.423, 11.955], [9.347, 9.875, 15.414], [9.325, 6.957, 19.257], [9.174, 9.998, 12.521], [0.625, 1.466, 17.857], [7.831, 8.489, 13.868], [7.967, 1.718, 17.15], [4.006, 3.636, 15.412], [5.474, 0.713, 13.686], [7.677, 9.595, 17.688], [0.307, 5.014, 14.395], [5.56, 2.033, 15.849], [5.809, 10.775, 17.308], [9.632, 1.086, 14.065], [5.796, 5.648, 17.591], [3.9, 4.292, 17.577], [2.083, 0.496, 15.495], [3.911, 8.216, 15.276], [7.706, 0.564, 10.563]]}, "notes_on_the_results": {"known_limit": "Where our DFT code holds a lanthanide's 4f shell in the core, it uses pslibrary's PAW files with an added f projector. That projector was set by agreement with VASP, so a repeat in VASP isn't wholly independent. "}, "run_times": ["melt and quench of 2 cells with the learned potential PET-MAD, 64 runs (164 atoms): 2,054 to 5,279 s each on 4 vCPUs (AMD EPYC, Intel Xeon).", "r²SCAN relaxation in VASP, 128 runs (164 atoms): 1,186 to 5,922 s each on 16 vCPUs (AMD EPYC, Intel Xeon).", "HSE06 single point in VASP, 4 runs (164 atoms): 1,214 to 2,394 s each on 16 vCPUs (AMD EPYC)."]}